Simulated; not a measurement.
{"formula": "AgF", "space_group": "Fm-3m", "property": "relaxed structure and ground state", "method": {"name": "PBE0", "program": "dft", "in_general": "The crystal is relaxed with density functional theory in a plane-wave PAW code, using PBE0, a hybrid functional with a quarter of exact exchange, with spin. DFT starts from a learned potential's guess (PET-MAD or PET-OMat) where that lies near the starting structure, and from the starting structure too where the guess goes far. A few collinear magnetic orders are tried wherever a moment survives, and the relaxation keeps the starting symmetry unless such an order lowers it. All this is at 0 K, for perfectly ordered crystals, without zero-point energy, spin–orbit coupling, a Hubbard U or long-range dispersion forces. Here r²SCAN relaxes each crystal first and searches its magnetic orders. PBE0 then relaxes it again on a coarser k-mesh, and its energy is corrected to the usual mesh by the change that r²SCAN shows between the two. In HSE06, where we tested it, that leaves an error of about 2 meV per atom in an insulator, and up to 20 in a metal. Where both functionals give a crystal no moments and a gap of over 0.15 eV, and r²SCAN shows that the coarser mesh displaces its structure, that is corrected in the same way."}, "structure": {"cell": {"a": 4.992}, "sites": [["Ag", "4a", 0, 0, 0], ["F", "4b", 0.5, 0.5, 0.5]], "relaxed_in": "PBE0", "starting_structure": "a measured one from the Crystallography Open Database", "before_relaxation": {"space_group": "Fm-3m", "cell": {"a": 4.92}, "sites": [["Ag", "4a", 0, 0, 0], ["F", "4b", 0.5, 0.5, 0.5]]}}, "values": {"volume_Å3_per_atom": 15.55, "density_g_per_cm3": 6.77, "formation_energy_eV_per_atom": -1.075, "band_gap_eV": 2.21, "least_direct_gap_eV": 3.81, "magnetic_order": "none"}, "measured": ["Measured at an unlisted temperature: a = 4.920 Å (Wyckoff, Crystal Structures, volume 1, 1963; COD 9008598). The relaxed volume is 4.5% larger."], "notes_on_the_results": {"notes": ["Relaxed AgF: space group Fm-3m, 2 atoms in the primitive cell, 15.55 Å³ per atom, 6.77 g/cm³", "Neighbours: Ag has 6 F at 2.50 Å [AgF₆ octahedron]. F has 6 Ag at 2.50 Å. The shortest Ag–Ag distance is 3.53 Å.", "Formation energy: −1.075 eV per atom, from fcc Ag (space group Fm-3m) and F₂ molecules.", "Magnetism: no moments. No lower state with moments came from a search in r²SCAN, or from a start with high spins in PBE0.", "PBE0 began from r²SCAN's result, and ran on a coarser k-mesh. r²SCAN makes this crystal a metal, unlike PBE0, so it can't correct the energy for that mesh, which may leave it off by up to about 20 meV per atom.", "r²SCAN had relaxed the crystal to 14.90 Å³ per atom.", "Band gap (PBE0): 2.21 eV, indirect, from L to Γ. The least direct gap is 3.81 eV, at Γ. On this structure r²SCAN's gap is 0.08 eV, and its least direct gap is 1.47 eV."]}, "run_times": {"this_calculation": ["r²SCAN single point, 9 runs: from 1 s (2 atoms, 9×9×9 k-mesh, light settings) to 12 s (4 atoms, 432 k-points, spin-polarised, light settings) on 4 vCPUs (Intel Xeon), summing to 34 s.", "r²SCAN relaxation, 2 runs (2 atoms): 5 s (14×14×14 k-mesh, 3 steps) and 6 s (19×19×19 k-mesh, 2 steps) on 4 vCPUs (Intel Xeon).", "PBE0 single point, 5 runs (2 atoms): from 4 s (8×8×8 k-mesh) to 67 s (11×11×11 k-mesh) on 16 vCPUs (Intel Xeon), summing to 2.4 min.", "PBEsol+U single point (2 atoms, 5×5×5 k-mesh, spin-polarised): 1 s on 4 vCPUs (Intel Xeon).", "PBE0 relaxation (2 atoms, 11×11×11 k-mesh, 4 steps): 5.3 min on 16 vCPUs (Intel Xeon).", "r²SCAN single point with band energies, 2 runs (2 atoms, 11×11×11 k-mesh): 2 s (bands at 233 k-points) and 2 s (bands at 16 k-points) on 4 vCPUs (Intel Xeon).", "PBE0 single point with band energies (2 atoms, 8×8×8 k-mesh, bands at 1 k-point): 5 s on 16 vCPUs (Intel Xeon).", "Together these used 2.1 vCPU-hours."]}}